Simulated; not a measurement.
{"formula": "ZnSc2Se4", "space_group": "Fd-3m", "property": "relaxed structure and formation energy", "method": {"name": "r²SCAN", "program": "dft", "known_error": "On compounds other than oxides and halides in our tests, it missed measured formation enthalpies by 0.06 eV per atom and volumes by 1.6% on average. Its competing phases and elements may have used any of our builds. Put on one zero, their energies agreed within 0.13 meV per atom in nine of ten, but about one magnetic run in fifty ended in another state."}, "notes": ["A learned potential took the relaxation's first steps, and DFT finished it. No distortion of lower symmetry was looked for, except any that an order of spins or orbitals brings, so the crystal may be unstable against one.", "The hull is built from a list of measured and predicted phases of these elements, in the same method. Most of those were relaxed by a learned potential and then loosely by DFT, which in a few left the potential's cell as it was.", "In our tests the cohesive energies of 22 transition metals missed by 0.4 eV per atom on average, and a compound carries its elements' errors in proportion.", "Our list of phases has no other structure of this formula, so none was compared.", "The relaxed crystal is itself among the listed phases, one from the Materials Project."], "caution": "Some of these results are doubtful; see the notes after them.", "values": {"formation_energy_eV_per_atom": -1.636, "energy_above_hull_meV_per_atom": 14, "cohesive_energy_eV_per_atom": 4.44, "band_gap_eV": 0.52, "gap_is_direct": true, "least_direct_gap_eV": 0.52, "density_g_per_cm3": 4.7, "volume_Å3_per_atom": 23.76, "magnetic_order": "none", "dimensions_of_bonding": 3, "is_polar": false, "nearest_neighbours_Å": {"Zn–Se": 2.47, "Sc–Se": 2.7}, "neighbours": {"Zn": "4 Se at 2.47 Å [ZnSe₄ tetrahedron]", "Sc": "6 Se at 2.70 Å [ScSe₆ octahedron]", "Se": "1 Zn at 2.47 Å and 3 Sc at 2.70 Å"}, "shortest_distances_of_other_pairs_Å": {"Sc–Sc": 3.89}, "lowest_mixture_of_other_formulas": [{"formula": "Sc2Se3", "space_group": "Fddd", "share_of_atoms": 0.714, "formation_energy_eV_per_atom": -1.97, "structure_is_from": "the Materials Project"}, {"formula": "ZnSe", "space_group": "F-43m", "share_of_atoms": 0.286, "formation_energy_eV_per_atom": -0.851, "structure_is_from": "the Materials Project"}], "energy_above_that_mixture_meV_per_atom": 14}, "measured": ["Measured: band gap 1.35 eV (powder, diffuse reflectance).", "Measured: band gap 1.33 eV (powder, band-to-band photoluminescence peak)."], "structure": {"origin_choice": 2, "cell": {"a": 10.999}, "sites": [["Zn", "8a", 0.125, 0.125, 0.125], ["Sc", "16d", 0.5, 0.5, 0.5], ["Se", "32e", 0.2545, 0.2545, 0.2545]], "relaxed_in": "r²SCAN", "before_relaxation": {"source": "a calculated one from the Materials Project", "space_group": "Fd-3m", "origin_choice": 2, "cell": {"a": 11.012}, "sites": [["Zn", "8a", 0.125, 0.125, 0.125], ["Sc", "16d", 0.5, 0.5, 0.5], ["Se", "32e", 0.2544, 0.2544, 0.2544]]}}, "notes_on_the_results": {"notes": ["With a gap as narrow as this crystal's, r²SCAN can put the wrong valley lowest, as it does in Ge.", "Through its 4 Se, Zn shares corners with 12 Sc. Through its 6 Se, Sc shares edges with 6 Sc, and corners with 6 Zn.", "The formation energy is relative to hcp Zn, hcp Sc (ferromagnetic in r²SCAN, unlike the real metal; the moments lower that metal by about 40 meV per Sc atom) and trigonal Se.", "No moments survive from a start with parallel spins.", "The band gap is direct, at Γ.", "At its size, the gap in r²SCAN is typically 20 to 40% too narrow, by our tests, and can be under half the real one."]}, "run_times": {"relaxation_and_ground_state": ["r²SCAN single point, 3 runs (14 atoms): from 7 s (5×5×5 k-mesh) to 9 s (128 k-points) on 4 vCPUs, summing to 25 s.", "r²SCAN relaxation (14 atoms, 4×4×4 k-mesh, 4 steps): 7 s on 4 vCPUs (AMD EPYC 9R45).", "r²SCAN single point with band energies, 2 runs (14 atoms, 4×4×4 k-mesh): 8 s (bands at 2 k-points) and 18 s (bands at 32 k-points) on 4 vCPUs (AMD EPYC).", "Together these used 3.9 vCPU-minutes."]}}